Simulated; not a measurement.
{"formula": "In2S3", "space_group": "I4_1/amd", "property": "self-trapping of a carrier as a small polaron", "of": {"carrier": "electron"}, "method": {"name": "r²SCAN supercell at one k-point, searched from several distortions in PBEsol, with the carrier's self-interaction avoided by taking its energy from an orbital of the distorted, neutral cell and its forces from a run with a twentieth of it", "program": "VASP 6.6.1, with our DFT code for the permittivities", "known_error": "In 34 cases in oxides and halides, of which only three were free holes, it agreed with measurement on whether a carrier traps itself."}, "notes": ["A starting distortion around a single atom was calculated for In, and for no other element.", "Only a few of the crystal's bonds and sites were distorted, so a trap elsewhere isn't ruled out.", "The remaining notes are on the crystal's structure and ground state.", "The gap in r²SCAN is typically 20 to 30% too narrow, by our tests."], "structure": {"origin_choice": 2, "cell": {"a": 7.678, "c": 32.653}, "sites": [["In", "8c", 0, 0, 0], ["In", "8e", 0, 0.25, 0.2045], ["In", "16h", 0, 0.018, 0.6679], ["S", "16h", 0, 0.0066, 0.7493], ["S", "16h", 0, 0.0118, 0.0778], ["S", "16h", 0, 0.0217, 0.4129]], "relaxed_in": "r²SCAN", "starting_structure": "a measured one from the Crystallography Open Database"}, "values": {"trapping_energy_eV": 0.0}, "ground_state": {"method": "r²SCAN", "program": "our DFT code", "energy_above_hull_meV_per_atom": 0, "magnetic_order": "none"}, "notes_on_the_results": {"notes": ["The supercell has 80 atoms, and its images lie 10.9 Å apart. In that cell, at one mean-value k-point, away from Γ, VASP relaxed three starting distortions with PBEsol, in which none bound the electron, and then the likeliest of them with r²SCAN. In r²SCAN, at that k-point, the undistorted cell's lowest empty orbital is 54% on In and 46% on S, counting only what lies within spheres about the atoms, which would miss much of it if it is s-like.", "No self-trapped electron was found. From the likeliest starting structure it spread too far to count as localised in both functionals, even when the forces that it exerts on the atoms were artificially increased. So the trapping energy is given as 0. A large polaron, wider than the cell, isn't ruled out."]}, "run_times": {"this_property": ["Our DFT code, r²SCAN single point (40 atoms, 9 k-points): 25 s on 4 vCPUs (Intel Xeon Platinum 8259CL).", "Our DFT code, r²SCAN DFPT Γ-point phonons, permittivity and Born charges with their ground state (40 atoms, 25 k-points, further k-points of its own for the field's response): 10 s on one H100 GPU.", "pydefect, finite-size charge corrections, 2 runs: 4 s each on 4 vCPUs (AMD EPYC)."]}}